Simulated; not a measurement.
{"formula": "LiGdF4", "space_group": "I4_1/a", "property": "the electronic and static permittivities, Born charges and optical vibrations at Γ", "method": {"name": "the dielectric response, starting from the crystal as relaxed in revPBE+D3", "program": "our DFT code", "run_in": "revPBE+D3", "as_run": ["Our DFT code calculated the response to a field and the vibrations at Γ by perturbation theory in revPBE+D3, for the relaxed crystal, in its magnetic order."], "by_quantity": ["birefringence: revPBE+D3, of the electrons alone, at long wavelengths; in size", "refractive index: revPBE+D3, of the electrons alone, at long wavelengths"], "in_general": "Perturbation theory gives the electronic permittivity and, except in most magnets, the Born charges. Where it can't take the ground state's functional, another stands in. Harmonic vibrations give the ions' part. Against measurements, r²SCAN's electronic permittivity was typically 5% off (HSE06's 2%), at worst 31% high or 66% low, and the top frequency 3%. Across 120 crystals, r²SCAN's static permittivity was typically 4% off below 20, and 21% above. Our DFT code gives the electrons' response and force constants. A repeat uses VASP. Our own scripts take slopes where runs give only forces or Berry phases, impose symmetry and sum rules, find the modes, and apply Gonze and Lee's formulas."}, "notes": ["Our DFT code calculated the response to a field and the vibrations at Γ by perturbation theory in revPBE+D3, for the relaxed crystal, in its magnetic order."], "structure": {"origin_choice": 2, "cell": {"a": 5.254, "c": 11.046}, "sites": [["Li", "4a", 0, 0.25, 0.125], ["Gd", "4b", 0, 0.25, 0.625], ["F", "16f", 0.1625, 0.0276, 0.7945]], "relaxed_in": "revPBE+D3", "starting_structure": "a calculated one, made by putting other elements into a structure from the Materials Project or the Crystallography Open Database and relaxing it with the learned potential PET-OMat"}, "values": {"electronic_permittivity": 2.41, "static_permittivity": 9.0, "refractive_index": 1.552, "birefringence": 0.046, "lowest_optical_vibration_at_Γ_in_cm⁻¹": 118, "highest_vibration_at_Γ_without_the_longitudinal_shift_in_cm⁻¹": 445, "highest_vibration_at_Γ_with_the_longitudinal_shift_in_cm⁻¹": 551}, "notes_on_the_results": {"notes": ["Electronic permittivity ε∞, with the ions held: 2.36 in the plane of a and b and 2.50 along c, with a mean of 2.41. Well below the gap and above the vibrations, the mean gives a refractive index of 1.552, and the birefringence is 0.046, with the higher index for a field along c.", "Born charges in e, as means over directions: Li +1.12, Gd +3.70, F −1.21 (principal values −1.70, −1.19 and −0.72).", "Static permittivity, with the ions free and the cell held: 8.87 in the plane of a and b and 9.38 along c, with a mean of 9.04. Of the 6.63 that the ions add to the mean, 2.20 comes from the vibration at 126 cm⁻¹ (kinetic energy 89% F), 1.43 from that at 184 cm⁻¹ (81% F and 18% Gd) and 1.15 from that at 255 cm⁻¹ (78% F and 17% Gd). The polar vibrations' mean frequency, weighted by what each adds and taken over inverse squares, is 175 cm⁻¹.", "Optical vibrations at Γ, without the longitudinal shift, run from 118 to 445 cm⁻¹, and number 33. The lowest one's kinetic energy is 77% Gd and 22% F, and the highest one's 72% Li and 28% F. With the field that a long polar wave brings, the highest frequency in any direction is 551 cm⁻¹, and that vibration's kinetic energy is 62% Li and 34% F."]}, "run_times": {"this_calculation": ["Our DFT code, revPBE+D3 DFPT Γ-point phonons, permittivity and Born charges with their ground state (12 atoms, 75 k-points, spin-polarised): 2.4 min on 16 vCPUs (AMD EPYC)."]}}